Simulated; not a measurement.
{"property": "hyperfine couplings of a paramagnetic defect, as ESR and ENDOR would see them", "host": "4H-SiC", "formula": "SiC", "defect": "B on a site of C next to N on a site of C", "symbol": "B_C–N_C", "charge": 1, "spin_S": "1/2", "lies_on": "the hexagonal site of C and the quasi-cubic site of C", "method": "Every coupling is calculated by DFT, and not measured, in the plane-wave PAW program VASP 6.6.1 (a patched build), with the tensors as in Szász, Hornos, Marsman and Gali (Phys. Rev. B 88, 075202). Each is under its method's name: the screened hybrid HSE06; DD-PBE0, an unscreened hybrid with a share of 1/ε∞ = 0.151 of exact exchange (with ε∞ from r²SCAN in our DFT code); the meta-GGA r²SCAN; or the GGA PBEsol. With less exact exchange a trapped carrier tends to spread further. The cell has 160 sites, on r²SCAN's lattice from our DFT code, with the Γ point alone, a cutoff of 400 eV and the PAW files B, C, N and Si_GW. The starting structure and the spin came from an earlier search over sites, shapes and spins, in r²SCAN and HSE06 in our DFT code. HSE06 relaxed it at that spin, aiming at forces under 0.05 eV/Å. Each method was then made self-consistent at that one structure and spin, from HSE06's orbitals. To show the one k-point's error, which is probably smaller in the hybrids, PBEsol was also run on a 2×2×2 Monkhorst–Pack mesh. The contact term includes VASP's perturbative term for the core's polarisation at B, C and N, which VASP finds with a GGA's potential in every method. It leaves out the frozen core's polarisation at Si. The calculation is scalar-relativistic, with no spin–orbit coupling, and so has no g shift and no orbital term. It has no vibrations either. Nuclear spins, moments and abundances are from EasySpin's table, after Stone (IAEA INDC(NDS)-0658 and 0650).", "lab_check": "For nuclei other than transition-metal guests' own, the method passed its check against 73 measured couplings of 45 centres: HSE06's median error in a coupling's size was 7%, with 65 within 30%. DD-PBE0's was 7%, r²SCAN's 10% and PBEsol's 19%. HSE06's median error in 16 measured quadrupole couplings' sizes was 8%, and 58 of 71 centres had the point group of their source's model. Signs weren't checked, and many of the measured values were read from abstracts or from others' tables. Another 8 measured centres have no finished calculation.", "known_error": "In tests in HSE06 on a few centres, the largest coupling of the atom with the most spin changed by up to 7% in a cell twice as large (5 centres, in SiC, AlN, Si₃N₄ and HfO₂), by up to 3% with a higher cutoff and finer grids (9 centres), and by under 1% when relaxed further (10). In the first two of those tests, weaker couplings changed by up to 11% and 6%. All of those were at the Γ point. For five more centres in smaller cells of InGaZnO₄, In₂O₃ and ZnO, three of them at a mean-value point, the higher cutoff and finer grids changed none by over 4%. In narrower gaps the spin reaches further, and the errors are larger: for Se⁺ in Si, in PBEsol, 512 sites on a mesh changed the nearest Si's coupling by about 20%, and a weaker one by over a factor of two. Each PAW file was tested on a few small radicals or free ions, against all-electron X2C in PySCF in the same functional, with the coupling's operator by our own code. Each isotope below has VASP's error in a for the worst test with s-like spin, and for the worst with pure p or d spin, whose a comes from polarisation alone, where there was such a test. Those errors are percentages of the all-electron HSE06 value, and a positive one lies on the side away from zero. With p or d spin, much of r²SCAN's and PBEsol's difference from HSE06 in a is this error in the core's treatment, so b and the atoms' spins compare the functionals more fairly. The field gradients weren't tested in that way. Quadrupole couplings of B, Zn, Ga, Ge and In may be somewhat off. Searching 61 defects again, with three times the random moves, found a lower state at 7 of their 183 stable charges (4%).", "definitions": "Couplings are for H = S·A·I, with the state's whole spin S, and include the sign of the isotope's magnetic moment. The isotropic part a is the contact term. The axial part b is half of the dipolar principal value of largest size, so an axial tensor has a + 2b along its axis and a − b across it. At g = 2, 28.0 MHz splits a line by 1 mT. Vzz is the electric field gradient's principal value of largest size, and η is |Vxx − Vyy|/|Vzz|. In the methods other than HSE06, b and Vzz are from the principal values whose axes lie nearest to HSE06's. An atom's spin is the net spin, in electrons, of all the space that is nearer to it than to any other atom, so a vacancy's is shared among its neighbours. The parts by angular momentum are those within its PAW sphere, which misses much of a diffuse orbital and can take in some of a neighbour's. Places are in Å from the defect's middle. They and the axes are in the Cartesian frame of the primitive cell below. A small v is a vacancy.", "structure_in_HSE06": {"in_words": "One B lies on a 4-fold site of C, with 4 Si at 1.92 to 2.00 Å. One N lies on a 4-fold site of C, with 4 Si at 1.89 to 1.91 Å. Those two atoms are 3.09 Å apart.", "atoms_as_element_x_y_z_spin": ["B 0.76 -0.46 1.26 0.32", "N -0.76 0.46 -1.26 0.00", "Si -0.75 0.46 -3.15 0.00", "Si -0.74 2.24 -0.60 0.00", "Si -2.30 -0.44 -0.59 0.00", "Si 0.81 -0.44 -0.66 0.01", "Si -0.80 -1.34 1.96 0.00", "Si 2.40 -1.31 1.96 0.05", "Si 0.84 1.40 1.97 0.10"]}, "spin_on_all_atoms_by_element": {"HSE06": {"B": 0.32, "C": 0.47, "N": 0.0, "Si": 0.2}, "DD-PBE0": {"B": 0.3, "C": 0.5, "N": 0.0, "Si": 0.2}, "r²SCAN": {"B": 0.29, "C": 0.54, "N": 0.0, "Si": 0.17}, "PBEsol": {"B": 0.23, "C": 0.57, "N": 0.01, "Si": 0.19}, "PBEsol on the mesh": {"B": 0.24, "C": 0.55, "N": 0.0, "Si": 0.21}}, "isotopes": {"¹¹B": {"I": "3/2", "γ/2π_MHz/T": 13.663, "Q_barn": 0.04059, "natural_abundance_percent": 80.1, "tests_on_radicals": {"with s-like spin": {"all_electron_a_in_HSE06_MHz": 375, "VASP's_error_percent": {"HSE06": 1, "r²SCAN": 2, "PBEsol": 4}}, "with pure p spin": {"all_electron_a_in_HSE06_MHz": -22.0, "VASP's_error_percent": {"HSE06": 99, "r²SCAN": -81, "PBEsol": 5}}, "VASP's_error_in_b_in_HSE06_percent": 2}}, "¹⁴N": {"I": "1", "γ/2π_MHz/T": 3.078, "Q_barn": 0.02044, "natural_abundance_percent": 99.632, "tests_on_radicals": {"with s-like spin": {"all_electron_a_in_HSE06_MHz": 127, "VASP's_error_percent": {"HSE06": 2, "r²SCAN": 13, "PBEsol": 5}}, "with pure p spin": {"all_electron_a_in_HSE06_MHz": 26.2, "VASP's_error_percent": {"HSE06": 6, "r²SCAN": 67, "PBEsol": 22}}, "VASP's_error_in_b_in_HSE06_percent": 3}}, "²⁹Si": {"I": "1/2", "γ/2π_MHz/T": -8.465, "natural_abundance_percent": 4.6832, "tests_on_radicals": {"with s-like spin": {"all_electron_a_in_HSE06_MHz": -416, "VASP's_error_percent": {"HSE06": 1, "r²SCAN": -5, "PBEsol": 2}}, "with pure p spin": {"all_electron_a_in_HSE06_MHz": -145, "VASP's_error_percent": {"HSE06": 3, "r²SCAN": -15, "PBEsol": 8}}, "VASP's_error_in_b_in_HSE06_percent": -1}}, "¹³C": {"I": "1/2", "γ/2π_MHz/T": 10.708, "natural_abundance_percent": 1.07, "tests_on_radicals": {"with s-like spin": {"all_electron_a_in_HSE06_MHz": 288, "VASP's_error_percent": {"HSE06": 1, "r²SCAN": 9, "PBEsol": 5}}, "with pure p spin": {"all_electron_a_in_HSE06_MHz": 83.2, "VASP's_error_percent": {"HSE06": 5, "r²SCAN": 40, "PBEsol": 19}}, "VASP's_error_in_b_in_HSE06_percent": 3}}}, "about_the_shells": "No symmetry was imposed on the runs. The approximate point group has those of the crystal's operations that keep the nearby atoms within 0.07 Å (0.2 Å in a flexible network, if its bonds match), and the main spins and their couplings within 15%, in HSE06 or on a mesh if one was run. Spins and tensors are averaged over it, since the supercell and its k-point often have less symmetry than the defect. Where they split like nuclei by more than that, the group found is too low. A shell is the nuclei of one element that lie about as far from the defect's middle and whose principal values match within about 5% of the largest, by symmetry or by chance. Its values are their mean, and its place, neighbours and axis are those of one of them. Only the defect's own atoms, those with the most spin and the most strongly coupled are given, and none that lies nearly as close to the defect's image in the next cell. The values are for one frozen structure, whose spin can be gathered on fewer atoms than ESR finds. A real centre that hops or tunnels between like distortions shows their average, and one on another of the host's sites may differ.", "approximate_point_group": "C1", "shells": [{"nucleus": "¹¹B", "count": 1, "role": "the defect's own and the one with the most spin in HSE06", "place_Å": "0.76 -0.46 1.26", "neighbours": "4 Si at 1.92 to 2.00 Å", "spin_on_each_atom": {"HSE06": 0.324, "DD-PBE0": 0.298, "r²SCAN": 0.29, "PBEsol": 0.232, "PBEsol on the mesh": 0.24}, "spin_in_its_sphere_in_HSE06": {"s": 0.009, "p": 0.187}, "isotropic_a_MHz": {"HSE06": 8.26, "DD-PBE0": 8.14, "r²SCAN": 29.3, "PBEsol": 8.25, "PBEsol on the mesh": 9.09}, "core's_part_of_a_in_HSE06_MHz": -30.0, "axial_b_MHz": {"HSE06": 23.1, "DD-PBE0": 21.2, "r²SCAN": 21.2, "PBEsol": 16.1, "PBEsol on the mesh": 16.0}, "principal_values_in_HSE06_MHz": [54.4, -15.1, -14.5], "axis_of_b_in_HSE06": "-0.34 0.94 0.09", "quadrupole_coupling_eQVzz/h_MHz": {"HSE06": 1.98, "DD-PBE0": 1.81, "r²SCAN": 1.7, "PBEsol": 1.37, "PBEsol on the mesh": 1.45}, "η_in_HSE06": 0.22}, {"nucleus": "¹⁴N", "count": 1, "role": "the defect's own", "place_Å": "-0.76 0.46 -1.26", "from_the_nearest_atom_with_the_most_spin_Å": 3.09, "neighbours": "4 Si at 1.89 to 1.91 Å", "spin_on_each_atom": {"HSE06": 0.004, "DD-PBE0": 0.004, "r²SCAN": 0.004, "PBEsol": 0.005, "PBEsol on the mesh": 0.004}, "spin_in_its_sphere_in_HSE06": {"p": 0.003}, "isotropic_a_MHz": {"HSE06": -0.2, "DD-PBE0": -0.18, "r²SCAN": 0.03, "PBEsol": -0.19, "PBEsol on the mesh": -0.1}, "core's_part_of_a_in_HSE06_MHz": -0.29, "axial_b_MHz": {"HSE06": 0.33, "DD-PBE0": 0.34, "r²SCAN": 0.34, "PBEsol": 0.34, "PBEsol on the mesh": 0.24}, "principal_values_in_HSE06_MHz": [-0.6, 0.46, -0.45], "axis_of_b_in_HSE06": "0.71 -0.67 0.21", "quadrupole_coupling_eQVzz/h_MHz": {"HSE06": -0.3, "DD-PBE0": -0.3, "r²SCAN": -0.31, "PBEsol": -0.31, "PBEsol on the mesh": -0.3}, "η_in_HSE06": 0.72}, {"nucleus": "²⁹Si", "count": 1, "place_Å": "0.84 1.40 1.97", "from_the_nearest_atom_with_the_most_spin_Å": 2.0, "neighbours": "3 C at 1.87 to 1.90 Å and 1 B at 2.00 Å", "spin_on_each_atom": {"HSE06": 0.099, "DD-PBE0": 0.09, "r²SCAN": 0.082, "PBEsol": 0.072, "PBEsol on the mesh": 0.077}, "spin_in_its_sphere_in_HSE06": {"s": 0.004, "p": 0.058, "d": 0.014}, "isotropic_a_MHz": {"HSE06": -24.6, "DD-PBE0": -22.5, "r²SCAN": -24.9, "PBEsol": -24.7, "PBEsol on the mesh": -29.4}, "axial_b_MHz": {"HSE06": -21.6, "DD-PBE0": -19.4, "r²SCAN": -18.0, "PBEsol": -14.6, "PBEsol on the mesh": -15.5}, "principal_values_in_HSE06_MHz": [-67.8, -3.88, -2.26], "axis_of_b_in_HSE06": "-0.06 0.95 0.30"}, {"nucleus": "¹³C", "count": 1, "place_Å": "2.33 -3.10 1.29", "from_the_nearest_atom_with_the_most_spin_Å": 3.07, "neighbours": "4 Si at 1.89 to 1.91 Å", "spin_on_each_atom": {"HSE06": 0.101, "DD-PBE0": 0.099, "r²SCAN": 0.098, "PBEsol": 0.086, "PBEsol on the mesh": 0.073}, "spin_in_its_sphere_in_HSE06": {"s": 0.004, "p": 0.061}, "isotropic_a_MHz": {"HSE06": 15.9, "DD-PBE0": 13.4, "r²SCAN": 22.1, "PBEsol": 9.39, "PBEsol on the mesh": 12.2}, "core's_part_of_a_in_HSE06_MHz": -12.5, "axial_b_MHz": {"HSE06": 11.1, "DD-PBE0": 10.8, "r²SCAN": 10.9, "PBEsol": 9.21, "PBEsol on the mesh": 7.28}, "principal_values_in_HSE06_MHz": [38.1, 4.84, 4.74], "axis_of_b_in_HSE06": "-0.39 0.92 0.06"}, {"nucleus": "¹³C", "count": 1, "place_Å": "-0.74 2.20 1.28", "from_the_nearest_atom_with_the_most_spin_Å": 3.06, "neighbours": "4 Si at 1.88 to 1.93 Å", "spin_on_each_atom": {"HSE06": 0.098, "DD-PBE0": 0.094, "r²SCAN": 0.092, "PBEsol": 0.081, "PBEsol on the mesh": 0.069}, "spin_in_its_sphere_in_HSE06": {"s": 0.004, "p": 0.059}, "isotropic_a_MHz": {"HSE06": 16.4, "DD-PBE0": 13.8, "r²SCAN": 22.1, "PBEsol": 9.56, "PBEsol on the mesh": 12.9}, "core's_part_of_a_in_HSE06_MHz": -12.1, "axial_b_MHz": {"HSE06": 10.8, "DD-PBE0": 10.4, "r²SCAN": 10.3, "PBEsol": 8.65, "PBEsol on the mesh": 7.04}, "principal_values_in_HSE06_MHz": [37.9, 5.71, 5.52], "axis_of_b_in_HSE06": "-0.50 0.87 -0.01"}, {"nucleus": "²⁹Si", "count": 1, "place_Å": "2.40 -1.31 1.96", "from_the_nearest_atom_with_the_most_spin_Å": 1.98, "neighbours": "3 C at 1.87 to 1.91 Å and 1 B at 1.98 Å", "spin_on_each_atom": {"HSE06": 0.053, "DD-PBE0": 0.049, "r²SCAN": 0.042, "PBEsol": 0.039, "PBEsol on the mesh": 0.037}, "spin_in_its_sphere_in_HSE06": {"s": 0.001, "p": 0.029, "d": 0.011}, "isotropic_a_MHz": {"HSE06": 0.61, "DD-PBE0": 0.63, "r²SCAN": 1.27, "PBEsol": -3.26, "PBEsol on the mesh": -4.3}, "axial_b_MHz": {"HSE06": -11.7, "DD-PBE0": -10.5, "r²SCAN": -9.61, "PBEsol": -7.58, "PBEsol on the mesh": -6.92}, "principal_values_in_HSE06_MHz": [-22.9, 13.4, 11.3], "axis_of_b_in_HSE06": "0.78 -0.56 0.29"}, {"nucleus": "²⁹Si", "count": 1, "place_Å": "0.81 -0.44 -0.66", "from_the_nearest_atom_with_the_most_spin_Å": 1.92, "neighbours": "2 C at 1.87 Å, 1 N at 1.91 Å and 1 B at 1.92 Å", "spin_on_each_atom": {"HSE06": 0.005, "DD-PBE0": 0.006, "r²SCAN": 0.003, "PBEsol": 0.007, "PBEsol on the mesh": 0.007}, "spin_in_its_sphere_in_HSE06": {"s": -0.002, "p": -0.004, "d": 0.005}, "isotropic_a_MHz": {"HSE06": 20.8, "DD-PBE0": 18.2, "r²SCAN": 20.6, "PBEsol": 13.0, "PBEsol on the mesh": 13.7}, "axial_b_MHz": {"HSE06": -0.8, "DD-PBE0": -0.73, "r²SCAN": -0.78, "PBEsol": -0.59, "PBEsol on the mesh": -0.58}, "principal_values_in_HSE06_MHz": [22.1, 21.0, 19.2], "axis_of_b_in_HSE06": "0.73 -0.21 0.65"}, {"nucleus": "²⁹Si", "count": 1, "place_Å": "-0.80 -1.34 1.96", "from_the_nearest_atom_with_the_most_spin_Å": 1.92, "neighbours": "3 C at 1.89 to 1.90 Å and 1 B at 1.92 Å", "spin_on_each_atom": {"HSE06": 0.003, "DD-PBE0": 0.004, "r²SCAN": 0.002, "PBEsol": 0.006, "PBEsol on the mesh": 0.009}, "spin_in_its_sphere_in_HSE06": {"s": -0.002, "p": -0.004, "d": 0.006}, "isotropic_a_MHz": {"HSE06": 20.4, "DD-PBE0": 18.1, "r²SCAN": 20.1, "PBEsol": 12.5, "PBEsol on the mesh": 11.6}, "axial_b_MHz": {"HSE06": 0.2, "DD-PBE0": 0.2, "r²SCAN": 0.32, "PBEsol": 0.3, "PBEsol on the mesh": 0.31}, "principal_values_in_HSE06_MHz": [20.9, 20.3, 20.1], "axis_of_b_in_HSE06": "-0.36 0.82 0.45"}], "agreement_between_methods": {"about": "Each is against HSE06. The overlap is 1 − Σ|s − s′|/Σ(|s| + |s′|) over all atoms, and is 1 where their spins are the same. The counts and the mean are over the shells above that have a principal value of 5 MHz or more in HSE06, and the mean is of the changes' sizes, in the principal value whose axis lies nearest to that of HSE06's largest.", "DD-PBE0": {"overlap_of_the_atoms'_spins": 0.96, "shells_with_the_same_sign_of_a": "7 of 7", "same_strongest_shell": true, "mean_change_in_the_largest_principal_value_percent": 10}, "r²SCAN": {"overlap_of_the_atoms'_spins": 0.92, "shells_with_the_same_sign_of_a": "7 of 7", "same_strongest_shell": false, "mean_change_in_the_largest_principal_value_percent": 13}, "PBEsol": {"overlap_of_the_atoms'_spins": 0.83, "shells_with_the_same_sign_of_a": "6 of 7", "same_strongest_shell": true, "mean_change_in_the_largest_principal_value_percent": 28}}, "host_crystal": {"space_group": "P6_3mc", "primitive_cell_Å": ["3.0779 0.0000 0.0000", "-1.5390 2.6655 0.0000", "0.0000 0.0000 10.0772"], "supercell_matrix": [[0, 4, 0], [2, -1, -1], [-5, -2, 0]], "nearest_image_Å": 12.3}, "run_times": ["a rough start in PBEsol or PBEsol+U, an HSE06 relaxation, and the couplings in HSE06 and then in the three other methods, and in PBEsol on a mesh, in VASP (160 atoms): 5,753 s on 16 vCPUs (AMD EPYC)."]}